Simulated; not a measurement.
{"formula": "FeSnF6", "space_group": "P-1", "property": "surface energy and band edges", "of": {"face": "(1 0 1)", "termination": "F, with 2 F at 1.36 Å beneath it as cut"}, "method": {"name": "r²SCAN+U (U = 2.5 eV on Fe) on a slab, with HSE06 for the band edges that are marked so", "program": "dft", "known_error": "Magnets with a gap are untested, and on ten faces of other crystals ionisation energies were on average 0.8 eV too low in r²SCAN and 0.4 eV off in HSE06, and up to 1.7 and 1.1 too low. No slab in those tests had a U."}, "notes": ["The slab was started in the crystal's magnetic order, and no other was tried at the face.", "The moments are sizes, for each element's outermost atoms, however deep those lie. Each is within a sphere whose radius is about 0.4 of its atom's shortest bond, so a change in that bond at the face changes the value by that alone.", "The cut parts a slightly buckled plane of atoms, and a face that ends in the whole plane can have very different values.", "The cut breaks 6.9 Fe–F (2.04 Å) bonds per nm², for the two new faces together.", "The slab is bare and stoichiometric. A learned potential (PET-OMat) chose its cut and starting positions, from which r²SCAN+U relaxed it, with its middle held. A reconstruction may have been missed.", "The values leave out spin–orbit coupling.", "The remaining notes are on the crystal's structure and ground state.", "In our tests on five chlorides and bromides, the gap in r²SCAN with a U was up to 1.5 eV too narrow. We have tested no fluoride, whose gap may be several eV too narrow.", "r²SCAN+U can choose the wrong magnetic order, or give one to a crystal that really has none.", "With a U, an order of the d orbitals can distort a crystal far more than it really does."], "caution": "Some of these results are doubtful; see the notes after them.", "values": {"surface_energy_J_per_m2": 0.4, "ionisation_energy_eV": 6.94, "electron_affinity_eV": 5.06, "ionisation_energy_hse06_eV": 7.24, "electron_affinity_hse06_eV": 4.74, "gap_at_face_eV": 1.88, "tensile_surface_stress_averaged_over_directions_N_per_m": 0.2, "outer_atoms_move_out_from_slab_middle_A": {"F": 0.03}, "moment_within_spheres_of_topmost_atoms_μB": {"Fe": 3.42}, "their_moment_within_spheres_in_the_crystal_μB": {"Fe": 3.49}}, "structure": {"cell": {"a": 5.111, "b": 5.171, "c": 5.579, "alpha": 63.43, "beta": 63.11, "gamma": 60.94}, "sites": [["Fe", "1a", 0, 0, 0], ["Sn", "1h", 0.5, 0.5, 0.5], ["F", "2i", 0.1246, 0.3868, 0.7454], ["F", "2i", 0.2512, 0.8671, 0.2605], ["F", "2i", 0.3928, 0.7468, 0.7382]], "relaxed_in": "r²SCAN+U (U = 2.5 eV on Fe)", "starting_structure": "a calculated one from the Materials Project", "slab": {"atoms": 48, "thickness_A": 22.7, "surface_cell": {"a": 5.17, "b": 5.61, "gamma": 89.9}}}, "ground_state": {"method": "r²SCAN+U", "program": "dft", "energy_above_hull_meV_per_atom": 0, "magnetic_order": "antiferromagnetic"}, "notes_on_the_results": {"notes": ["In HSE06 the crystal and the slab may have their open shells in different states, so its band edges are less sure.", "In the slab's middle, the orbitals that have a U started from the crystal's own filling. Near its faces they went on from a thinner slab's, which had started from that too. The free atoms were slightly shaken. Some or all of the outer Fe ions ended in another filling than the crystal's. The outer ions' other fillings weren't searched, and one may lie lower.", "The remaining notes are on the crystal's structure and ground state.", "The crystal's relaxation began in space group R-3 with 8 atoms in the primitive cell, and didn't keep that symmetry."]}, "run_times": {"this_property": ["The learned potential PET-OMat, first guess at the structure, which DFT may not use (16 atoms): 10 s on 4 vCPUs (AMD EPYC).", "The learned potential PET-OMat, screening and relaxations of candidate slabs, 4 runs: from 2.1 min (at most 96 atoms, 1 face) to 7.4 min (at most 96 atoms, 13 faces) on 16 vCPUs, summing to 19 min.", "r²SCAN+U relaxation in a fixed cell, 8 runs (spin-polarised): from 37 s (16 atoms, 4×4×4 k-mesh, 5 steps) to 7.6 min (80 atoms, 9 k-points, cell with vacuum, 6 steps) on 16 vCPUs (AMD EPYC), summing to 24 min.", "r²SCAN+U single point, 10 runs (spin-polarised): from 7 s (16 atoms, 63 k-points) to 2.4 min (80 atoms, 9 k-points, cell with vacuum) on 16 vCPUs (AMD EPYC), summing to 7.0 min.", "r²SCAN+U single point with band energies, 2 runs (spin-polarised, cell with vacuum): 2.9 min (48 atoms, 16 k-points, bands at 38 k-points) and 4.8 min (80 atoms, 9 k-points, bands at 20 k-points) on 16 vCPUs (AMD EPYC).", "r²SCAN+U single point with band energies (16 atoms, 32 k-points, bands at 1 k-point, spin-polarised): 17 s on 4 vCPUs (AMD EPYC).", "HSE06 single point (16 atoms, 32 k-points, spin-polarised): 46 s on 16 vCPUs (AMD EPYC).", "HSE06 single point, 2 runs (spin-polarised, cell with vacuum): 61 min (32 atoms, 9 k-points) and 3.0 h (48 atoms, 4 k-points) on 16 vCPUs (AMD EPYC).", "Together these used 80 vCPU-hours.", "These runs were for 3 cuts of its faces together."]}}